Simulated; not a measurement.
{"formula": "SrAuSi3", "space_group": "I4mm", "property": "sound speeds, the Debye temperature, and rough estimates of the thermal conductivity", "method": {"name": "Christoffel's equation for sound, starting from the crystal as relaxed in AM05", "program": "VASP 6.6.1", "run_in": "AM05", "by_quantity": ["Debye temperature, longitudinal speed of sound, transverse speed of sound: AM05, from the elastic constants"], "in_general": "The elastic constants, from strained cells in the ground state's own method, give the speeds and the Debye temperature. Cahill's model gives the conductivity of a glass, and Slack's formula a rough one for the crystal, with no scattering calculated and the anharmonicity guessed from Poisson's ratio. In our test on 51 measured crystals, with r²SCAN's elastic constants, Slack's was typically off by a factor of 2.6, either way. The ground state's own program gives the stresses. Our own scripts fit the elastic constants to them, and apply the published formulas."}, "values": {"longitudinal_sound_speed_of_a_polycrystal_in_km/s": 4.87, "shear_sound_speed_of_a_polycrystal_in_km/s": 2.65, "Debye_mean_of_the_sound_speeds_in_km/s": 2.95, "highest_sound_speed_in_any_direction_in_km/s": 5.06, "lowest_sound_speed_in_any_direction_in_km/s": 2.39, "acoustic_impedance_of_a_polycrystal_in_MRayl": 31.5, "Debye_temperature_from_the_elastic_constants_in_K": 329, "least_lattice_thermal_conductivity_at_300_K_by_Cahill's_model_in_W/(m_K)": 0.73, "lattice_thermal_conductivity_at_300_K_by_Slack's_formula_in_W/(m_K)": null}, "structure": {"cell": {"a": 4.398, "c": 9.79}, "sites": [["Sr", "2a", 0, 0, 0], ["Au", "2a", 0, 0, 0.3652], ["Si", "2a", 0, 0, 0.6194], ["Si", "4b", 0, 0.5, 0.2423]], "relaxed_in": "AM05", "starting_structure": "a calculated one from the Materials Project"}, "notes_on_the_results": {"notes": ["Sound, from the elastic constants by VASP's AM05: in a polycrystal 4.87 km/s lengthwise and 2.65 in shear, from a bulk modulus of 92.7 GPa, a shear modulus of 45.5 GPa and a density of 6.47 g/cm³. Its acoustic impedance is 31.5 MRayl.", "The three waves' speeds in km/s are 4.66, 3.02 and 2.40 along a; 4.84, 3.02 and 3.02 along c. Over all directions they range from 2.39 to 5.06.", "Debye temperature: 329 K, from a mean speed of 2.95 km/s, which is over the single crystal's directions and weights the slowest waves most.", "Cahill's model gives 0.73 W/(m K) at 300 K for the conductivity that its lattice would have as a glass, which is roughly the least that it could have.", "In AM05 it is a metal, whose electrons carry and scatter heat, so Slack's estimate is left out."]}, "run_times": {"this_calculation": ["The learned potential PET-OMat, finite-difference Hessian to precondition DFT's relaxation, 4 runs (5 atoms): 12 s each on 4 vCPUs (AMD EPYC), summing to 48 s.", "VASP, AM05 relaxation in a fixed cell for the elastic constants, 4 runs (5 atoms, 16×16×16 k-mesh, 3 steps): 5.3 to 16 min each on 16 vCPUs (Intel Xeon), summing to 40 min.", "Together these used 11 vCPU-hours."]}}